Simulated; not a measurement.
{"material": "amorphous SiO₂/largely crystalline HfO₂ with an oxide layer of Ho, at 3.6×10¹⁴ cations/cm²", "family": "thinner and thicker dipole layers between amorphous silica and largely crystalline hafnia", "design": {"dopant": "Ho", "codopant": null, "share": 50, "cations": 4}, "added_cations_1e14_per_cm2": {"Ho": 3.63}, "method": "Learned potentials made this structure. NEP89 quenched the two films, and PET-MAD relaxed them, and then, with every mass set to 25 u, melted the middle of the stack at 5000 K, held it at 3200 K for 4.5 ps, cooled it to 1400 K in 9 ps and then to 100 K, and relaxed it. r²SCAN in our DFT code at 500 eV (PAW, Γ point, dipole correction) then relaxed it for up to 12 steps, towards 0.12 eV/Å. Atoms tagged 0 stayed where the potentials put them, and those tagged 2 moved as one body. The undoped stacks' and crystalline oxides' values were calculated beforehand in our DFT code, with the same PAW files. A threshold shift is the vacuum step of a blank, which is the same stack with a layer of HfO₂, less this stack's. The learned potential is poor for open 4f shells, so it melted Y in place of Ho, and only the DFT relaxation tells the two apart. There Ho is trivalent, with its 4f electrons held in the core, so their levels are left out of the gap. The blank's layer has as many cations as this one. What HSE06 adds to the blank is taken from a blank with eight. No cell was tested for whether bonds still join the silica to the hafnia.", "check_against_measurements": "At this dose the method failed its check. With La, Al and Y, mean shifts from the blank were 0.165 V off, where predicting no shift gives 0.166, though the three came out in the measured order. From the stack with no layer, which wasn't the check's zero, they were 0.05 V off. The measured values were interpolated or scaled from other doses, and the other elements and quantities are unchecked at this one. No measured shift was compared for Ho.", "limits": "There is no silicon channel, gate metal or fixed charge, and the layer was put at the interface by hand. The potentials have no explicit long-range electrostatics. PET-MAD's energies favour large dipoles more than r²SCAN's do, so it probably exaggerates differences between layers. The slab's free faces can set its gap. The melt's height is fixed by an assumed volume for each oxide, which the added thickness mostly repeats.", "note": "This is one small glass. Its step scatters from glass to glass by 0.6 to 1.2 V, depending on the layer, so only the mean of many is a prediction. A state's shares are as our DFT code divides it among the atoms, and another division would give other shares.", "caution": "Some of these results are doubtful; see the notes after them.", "zero_of_the_shifts": "The blank only adds HfO₂ to HfO₂, which should shift nothing, yet its vacuum step lies 0.21 ± 0.05 V from that of the stack with no layer, for an unknown cause. So the zero of these shifts is unsure by about that much, and those from the blank were mostly more negative than the measured ones. This layer's mean shift is negative from the blank and positive from the stack with no layer, so the calculation doesn't show which way it moves a threshold.", "threshold_shift_of_all_cells_V": {"mean": -0.063, "standard_error": 0.062, "cells": 128, "mean_from_the_stack_with_no_layer": 0.15}, "r2SCAN": {"vacuum_step_hafnia_less_silica_eV": -1.239, "slab_gap_eV": 4.012, "highest_filled_state_shares": {"O": 0.94, "Si": 0.03, "Hf": 0.01, "Ho": 0.02}, "lowest_empty_state_shares": {"O": 0.39, "Si": 0.0, "Hf": 0.6, "Ho": 0.01}, "threshold_shift_V": -0.643, "largest_force_left_eV_per_angstrom": 0.066, "dopants": {"Ho": {"effective_coordination_number": 4.98, "oxygen_bond_angstrom": 2.252, "share_of_its_oxygens_on_Si": 0.67, "share_of_its_oxygens_on_Hf": 0.61}}, "Si_O_Si_bridges": 40, "oxygens_on_one_Si": 16, "O_O_bonds": 0}, "structure_from_the_learned_potentials": {"cell_angstrom": [10.5, 10.5, 28.0], "elements": "O O Si O O O O Si O O O Si O O O Si O Si Si O O O O O O O Si O Si Si O O O Si O O Si O Si O Si O O O O Si O O Si O Si O O O O Si O O Si O O Si Si O O Si Si O Si Si O O O Hf O Hf O Hf Hf Hf Hf Hf O O O O O Hf O O O O O O O Hf O Hf O Hf O Hf O O Hf O Hf O Hf O O O Hf O O O O Hf O O O O O Hf O Hf Hf O O O Hf O Hf O O O O Hf O Hf O O O O O Ho O Ho O O Ho Ho O O", "tags": "0111011001111001111101001101100101010000011001100000110001111011000011011112221212222212111212112221222111221211112221221212112112111111222221211111111111", "positions_angstrom": [[8.967, 6.445, 8.296], [8.373, 0.137, 10.693], [1.61, 3.349, 11.908], [5.002, 7.021, 9.608], [9.405, 0.626, 8.182], [9.213, 6.283, 12.47], [9.229, 4.749, 10.399], [9.169, 3.607, 6.427], [5.308, 5.463, 5.469], [2.017, 4.609, 16.925], [6.68, 7.266, 12.745], [8.074, 7.412, 11.986], [5.643, 9.461, 10.532], [7.286, 8.563, 8.06], [1.901, 3.538, 7.709], [0.798, 0.414, 11.922], [5.648, 1.758, 11.434], [2.061, 4.362, 9.072], [9.586, 10.395, 9.603], [3.156, 9.194, 9.76], [4.008, 9.13, 7.549], [3.63, 4.762, 9.32], [6.119, 5.39, 7.901], [0.86, 5.498, 8.97], [5.142, 6.59, 14.869], [7.425, 0.207, 13.42], [3.455, 10.267, 8.544], [0.311, 4.173, 12.454], [6.015, 7.713, 14.179], [6.698, 5.622, 6.349], [3.082, 10.198, 5.387], [0.459, 0.368, 10.329], [2.336, 0.606, 7.721], [8.511, 10.416, 12.32], [7.866, 4.524, 6.002], [1.648, 1.759, 12.281], [9.377, 0.523, 6.556], [7.292, 7.122, 5.994], [1.704, 3.716, 6.107], [3.676, 7.601, 5.254], [1.979, 0.696, 6.126], [1.393, 9.496, 12.419], [5.172, 9.09, 14.111], [3.804, 6.419, 7.433], [4.608, 0.813, 9.067], [1.677, 0.231, 15.471], [8.202, 3.747, 12.694], [8.884, 2.026, 6.103], [8.414, 7.812, 8.971], [9.402, 3.874, 8.012], [4.685, 5.792, 8.624], [0.396, 0.261, 5.978], [1.643, 3.415, 10.303], [2.952, 3.879, 12.601], [2.661, 4.949, 5.544], [9.754, 5.168, 8.917], [0.123, 4.007, 5.745], [8.901, 8.754, 12.451], [7.147, 3.865, 13.976], [5.848, 4.487, 16.999], [7.818, 7.363, 10.414], [7.172, 8.71, 6.426], [9.325, 4.667, 12.007], [3.84, 0.176, 11.873], [8.358, 9.813, 6.057], [4.127, 9.036, 5.932], [3.829, 6.07, 5.85], [2.122, 2.226, 5.55], [4.449, 8.33, 10.386], [5.019, 0.5, 10.704], [5.762, 9.239, 5.76], [9.656, 8.804, 9.262], [0.066, 6.834, 18.352], [7.397, 3.077, 17.202], [2.937, 0.298, 14.452], [3.904, 9.421, 21.212], [0.402, 5.54, 22.692], [2.151, 1.584, 22.315], [3.838, 8.793, 17.344], [7.399, 4.177, 21.222], [5.812, 5.709, 18.575], [2.152, 6.836, 22.32], [9.142, 5.587, 20.74], [7.404, 7.984, 22.746], [9.14, 0.336, 20.729], [0.402, 7.982, 22.742], [4.851, 7.22, 17.942], [0.401, 4.174, 21.217], [9.116, 9.569, 16.859], [3.788, 3.246, 15.304], [5.41, 9.932, 16.777], [5.654, 8.306, 20.931], [7.639, 5.28, 14.604], [2.15, 5.586, 20.736], [2.435, 2.211, 17.964], [0.437, 8.576, 17.122], [7.399, 2.732, 22.744], [7.401, 9.423, 21.212], [9.148, 3.06, 20.928], [9.192, 5.437, 18.701], [9.151, 8.306, 20.928], [0.4, 9.422, 21.213], [7.396, 0.29, 22.686], [0.458, 4.348, 19.04], [8.276, 6.441, 15.979], [0.209, 9.548, 18.934], [9.147, 1.586, 22.314], [5.65, 3.06, 20.93], [3.903, 3.346, 17.255], [5.653, 5.588, 20.738], [0.607, 9.53, 15.093], [4.082, 9.686, 19.047], [0.779, 2.892, 17.285], [7.431, 1.048, 17.382], [3.903, 0.287, 22.685], [2.153, 3.057, 20.925], [0.402, 2.73, 22.737], [9.087, 0.202, 18.542], [5.649, 0.337, 20.726], [3.902, 7.981, 22.742], [7.446, 4.242, 19.099], [2.152, 8.307, 20.928], [7.658, 6.612, 17.926], [5.653, 6.836, 22.325], [7.369, 9.745, 19.152], [3.343, 9.072, 13.167], [5.649, 1.582, 22.315], [9.001, 4.506, 16.898], [7.321, 8.051, 15.151], [0.393, 0.289, 22.685], [5.754, 0.344, 18.579], [7.36, 2.749, 15.193], [1.963, 5.8, 18.519], [2.148, 9.96, 16.867], [2.409, 7.374, 13.949], [9.597, 2.095, 18.062], [7.398, 5.54, 22.702], [9.15, 6.837, 22.324], [3.898, 2.729, 22.744], [3.902, 4.173, 21.219], [2.148, 0.334, 20.732], [3.872, 4.743, 18.915], [3.901, 5.539, 22.694], [2.254, 7.453, 17.408], [10.075, 7.15, 15.663], [7.308, 10.247, 15.544], [9.904, 0.642, 12.727], [0.364, 7.889, 13.704], [0.924, 1.637, 15.738], [3.958, 7.784, 11.804], [4.242, 2.039, 13.166], [3.765, 5.183, 14.208], [5.403, 2.24, 18.062], [5.615, 3.883, 13.493]]}, "structure_after_r2SCAN": {"cell_angstrom": [10.5, 10.5, 28.0], "elements": "O O Si O O O O Si O O O Si O O O Si O Si Si O O O O O O O Si O Si Si O O O Si O O Si O Si O Si O O O O Si O O Si O Si O O O O Si O O Si O O Si Si O O Si Si O Si Si O O O Hf O Hf O Hf Hf Hf Hf Hf O O O O O Hf O O O O O O O Hf O Hf O Hf O Hf O O Hf O Hf O Hf O O O Hf O O O O Hf O O O O O Hf O Hf Hf O O O Hf O Hf O O O O Hf O Hf O O O O O Ho O Ho O O Ho Ho O O", "tags": "0111011001111001111101001101100101010000011001100000110001111011000011011112221212222212111212112221222111221211112221221212112112111111222221211111111111", "positions_angstrom": [[8.967, 6.445, 8.296], [8.364, 0.195, 10.684], [1.656, 3.414, 11.897], [4.987, 7.023, 9.62], [9.405, 0.626, 8.182], [9.271, 6.396, 12.449], [9.251, 4.788, 10.409], [9.169, 3.607, 6.427], [5.308, 5.463, 5.469], [2.187, 4.892, 16.878], [6.734, 7.45, 12.782], [8.115, 7.517, 11.99], [5.667, 9.496, 10.525], [7.286, 8.563, 8.06], [1.901, 3.538, 7.709], [0.779, 0.509, 11.913], [5.716, 1.813, 11.379], [2.06, 4.369, 9.065], [9.577, 10.415, 9.608], [3.174, 9.202, 9.77], [4.008, 9.13, 7.549], [3.63, 4.762, 9.317], [6.119, 5.39, 7.901], [0.86, 5.498, 8.97], [5.226, 6.683, 14.853], [7.422, 0.297, 13.425], [3.455, 10.267, 8.544], [0.402, 4.311, 12.446], [6.056, 7.873, 14.22], [6.698, 5.622, 6.349], [3.082, 10.198, 5.387], [0.449, 0.41, 10.323], [2.336, 0.606, 7.721], [8.501, 10.505, 12.313], [7.866, 4.524, 6.002], [1.626, 1.839, 12.287], [9.377, 0.523, 6.556], [7.292, 7.122, 5.994], [1.704, 3.716, 6.107], [3.676, 7.601, 5.254], [1.979, 0.696, 6.126], [1.415, 9.614, 12.418], [5.12, 9.186, 14.176], [3.804, 6.419, 7.433], [4.608, 0.813, 9.067], [1.813, 0.458, 15.418], [8.297, 3.857, 12.712], [8.884, 2.026, 6.103], [8.414, 7.812, 8.971], [9.402, 3.874, 8.012], [4.685, 5.792, 8.624], [0.396, 0.261, 5.978], [1.644, 3.424, 10.293], [3.041, 3.912, 12.529], [2.661, 4.949, 5.544], [9.754, 5.168, 8.917], [0.123, 4.007, 5.745], [8.948, 8.86, 12.44], [7.21, 4.054, 13.946], [6.023, 4.806, 16.963], [7.819, 7.401, 10.427], [7.172, 8.71, 6.426], [9.403, 4.78, 12.009], [3.883, 0.275, 11.85], [8.358, 9.813, 6.057], [4.127, 9.036, 5.932], [3.829, 6.07, 5.85], [2.122, 2.226, 5.55], [4.482, 8.356, 10.39], [5.06, 0.544, 10.681], [5.762, 9.239, 5.76], [9.647, 8.818, 9.279], [0.244, 7.099, 18.315], [7.514, 3.361, 17.161], [3.061, 0.529, 14.386], [4.084, 9.734, 21.169], [0.583, 5.852, 22.649], [2.331, 1.897, 22.272], [4.016, 9.103, 17.284], [7.58, 4.49, 21.179], [5.982, 6.025, 18.544], [2.333, 7.149, 22.277], [9.322, 5.9, 20.697], [7.584, 8.297, 22.704], [9.32, 0.649, 20.686], [0.582, 8.295, 22.699], [5.058, 7.544, 17.886], [0.582, 4.486, 21.174], [9.287, 9.854, 16.814], [3.915, 3.517, 15.246], [5.593, 10.258, 16.736], [5.835, 8.619, 20.888], [7.724, 5.467, 14.56], [2.331, 5.899, 20.693], [2.64, 2.494, 17.9], [0.593, 8.82, 17.102], [7.58, 3.044, 22.701], [7.582, 9.735, 21.169], [9.329, 3.373, 20.885], [9.378, 5.69, 18.654], [9.331, 8.619, 20.885], [0.581, 9.734, 21.17], [7.577, 0.602, 22.643], [0.644, 4.627, 18.992], [8.356, 6.64, 15.944], [0.384, 9.817, 18.89], [9.328, 1.899, 22.271], [5.83, 3.373, 20.887], [4.074, 3.665, 17.185], [5.834, 5.901, 20.695], [0.785, 9.71, 15.05], [4.262, 9.98, 18.996], [0.979, 3.148, 17.224], [7.628, 1.346, 17.383], [4.084, 0.6, 22.642], [2.334, 3.37, 20.882], [0.582, 3.043, 22.694], [9.276, 0.484, 18.509], [5.829, 0.65, 20.683], [4.083, 8.294, 22.699], [7.617, 4.518, 19.063], [2.332, 8.62, 20.885], [7.841, 6.881, 17.905], [5.834, 7.148, 22.282], [7.541, 10.042, 19.115], [3.365, 9.201, 13.15], [5.83, 1.895, 22.272], [9.135, 4.757, 16.85], [7.344, 8.264, 15.194], [0.574, 0.602, 22.642], [5.93, 0.649, 18.546], [7.392, 2.95, 15.17], [2.143, 6.081, 18.474], [2.302, 10.236, 16.826], [2.433, 7.478, 13.908], [9.855, 2.349, 18.065], [7.579, 5.853, 22.659], [9.331, 7.15, 22.281], [4.079, 3.042, 22.701], [4.082, 4.486, 21.176], [2.329, 0.647, 20.689], [4.045, 5.054, 18.868], [4.082, 5.852, 22.651], [2.441, 7.747, 17.398], [10.132, 7.386, 15.645], [7.485, 10.475, 15.578], [9.887, 0.741, 12.718], [0.416, 8.04, 13.694], [1.054, 1.863, 15.686], [4.022, 7.864, 11.842], [4.371, 2.17, 13.113], [3.843, 5.358, 14.044], [5.573, 2.539, 17.993], [5.699, 4.062, 13.393]]}, "notes_on_the_results": {"known_limit": "Where our DFT code holds a lanthanide's 4f shell in the core, it uses pslibrary's PAW files with an added f projector. That projector was set by agreement with VASP, so a repeat in VASP isn't wholly independent. "}, "run_times": ["melt and quench of 2 cells with the learned potential PET-MAD, 64 runs (154 atoms): 1,901 to 5,498 s each on 4 vCPUs (AMD EPYC, Intel Xeon).", "r²SCAN relaxation in our DFT code, 128 runs (154 atoms): 103 to 530 s each on 16 vCPUs (AMD EPYC, Intel Xeon).", "HSE06 single point in our DFT code, 4 runs (154 atoms): 610 to 1,066 s each on 16 vCPUs (AMD EPYC, Intel Xeon)."]}